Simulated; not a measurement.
{"defect": "one of the stack's own Ge–Ge bonds", "passivant": "NH", "place": "1.1 Å into the Ge from interface 2, Ge(001) under nitrided GeO₂", "stack": "nitrided GeO₂ on Ge(001)", "series": ["the passivants of one bond (at Ge5–Ge6, one of the stack's own Ge–Ge bonds) in a stack of nitrided GeO₂ on Ge(001), by the passivant"], "model": "The clean cell has 193 atoms and is 11.4 × 11.4 Å in the plane. It repeats 17 Å of Ge and 11 Å of amorphous GeO₂, with no vacuum. In the plane the Ge has r²SCAN's lattice constant (a = 5.677 Å). The film is one small, fully bonded network of about 3.6 g/cm³, which stands in for the glass. It has five N atoms near interface 1 and three near interface 2, but its band edges and permittivity are taken as the pure oxide's. The channel's atoms with one, two and three bonds to O or N number 1, 7 and 0 at interface 1, and 4, 3 and 1 at interface 2. The cell is one of 48 networks that were annealed by switching bonds under a model of springs, with four H atoms on chosen sorts of site. The learned potential PET-MAD relaxed the lowest, and r²SCAN chose among eight for a low energy, a clean gap, a small field in the channel and a usual density. The cell was aged until 47 anneals and pushes with PET-MAD proposed nothing that r²SCAN put 0.01 eV lower. r²SCAN then relaxed its atoms and its period. A real interface has many local structures, and this is only one.", "method": "Plane-wave PAW DFT in our DFT code, with waves that fade out about a cutoff of 510 eV and end at 561, the one k-point (¼, ¼, ¼) and 0.01 eV of Gaussian smearing. The meta-GGA r²SCAN and the screened hybrid HSE06 each relaxed all the atoms, at a fixed lattice. The learned potential PET-MAD, which knows no charge, relaxed 44 starts of the bare defect and 54 with the passivant, and proposed their forms. Rough neutral single points, and then the relaxed states' orbitals, suggested which charges could be stable with the Fermi level between about -1.6 and 1.8 eV on HSE06's scale below. No charge past ±4 was tried, nor past ±2 in a cell that differs from the clean one only by an O atom or an added H. r²SCAN relaxed the likeliest forms, and any that were built by rule, with the charge +2, +1 or 0 when bare and +2, +1 or 0 with the passivant. In each charge that the bare defect or the passivated one held, it also relaxed any new form among the lowest two that another learned potential found from those forms and 32 or more distortions. For the bare and the passivated defect that search had two rounds, whose starts and forms are counted together, repeats included. The second had more and other distortions, and handed up to twice as many forms to r²SCAN. HSE06 relaxed the lowest of them, and further starts. Each charge's lowest state was then solved again with a free spin and a search for lower electronic states. A charge counts only if it stays at the defect, and its periodic images are removed by this study's own solution of Komsa and Pasquarello's model for layered dielectrics. The single points are only of the charges that HSE06 holds. So small a cell can't show a shallow level. A layer's band edges are calculated apart, in the same functional on a k-mesh, and lined up by the potential at its inner atoms. They are the bulk material's, and lack a thin layer's confinement, though a monolayer's are those of the lone sheet. A crystal's have r²SCAN's shift from spin–orbit coupling, which nothing else has, and a glass's lie in the tails of its bands. No energy has vibrations or temperature.", "known_errors": "Against 10 measured activation energies of H₂'s reaction with dangling bonds and of the H's loss, with zero-point terms, HSE06 was 0.35 eV off on average (16% of their size). That missed our marks, but beat predicting no change between like cases. The others' mean misses were: HISS 0.36 eV (17%), r²SCAN 0.39 eV (18%). At the Si and Ge of a channel, its barriers counted from H₂ in the gas were on average 0.33 eV too low (21%), and its energies to free an H atom 0.48 eV too high (18%). Some of the measured barriers count from H₂ dissolved in the oxide, which could move that first error by 0.1 eV (6%) either way. Those are all in Si, SiGe, SiC or SiO₂, and no other material's, passivant's or step's energy was checked. r²SCAN's anharmonic X–H stretches were on average 2.6% from 12 measured ones, some of them on free surfaces. That failed our check, as it did no better between like cases than predicting no change. Against 10 measured levels of dangling bonds at Si and SiC under SiO₂, HSE06 was 0.58 eV off on average (28% of the gap). That failed our check, as it did no better between like cases than predicting no change. On Si its +1/0 levels were on average 0.31 eV too low (28%), and its 0/−1 levels 0.13 eV too high (12%). On SiC those of a C adatom over a second-layer C, which may not be the measured centre, were 2.01 eV too high (62%). Against 46 measured levels of main-group defects in bulk crystals, placed in the middle of such stacks' channels, HSE06 gave a value for 43, and was 0.13 eV off on average (7% of the gap). That missed our marks, but beat predicting no change between like cases. Against 24 measured levels of transition metals placed likewise, HSE06 was 0.18 eV off on average (13% of the gap). That passed our check. Against 9 measured levels in insulators, which are less surely assigned, HSE06 gave a value for 7, and was 0.54 eV off on average (8% of the insulator's calculated gap), mostly too low. That missed our marks, but beat predicting no change between like cases. Against 36 measured valence offsets at insulators, HSE06 was 0.73 eV off on average (36% of their size), mostly too low. That missed our marks, but beat predicting no change between like cases. HSE06's isotropic hyperfine couplings were a median of 22% from 9 measured ones. That missed our marks, but beat predicting no change between like cases. A 4×4 k-mesh moved r²SCAN's formation energies of seven defects by up to 0.03 eV (about 1%) in a stack on Si that is 12 Å wide, and a Si vacancy's by 0.18 eV (about 5%) in one of 11 Å. The search for forms had one round unless the method says two, and it can miss a lower one, above all in a glass. After one round, a harder search put some charge over 0.1 eV lower in r²SCAN in 18 of 70 random defects, by 0.55 eV on average (19% of those formation energies) and up to 1.3. After two, a third round did so in 8 of 50 others, by 0.47 eV on average (23% of those formation energies) and up to 1.0. A state with fewer than two unpaired electrons had our DFT code's light search for lower electronic states, and its standard one lowered none of 180 such states. In 139 defects, VASP's r²SCAN levels on the same structures differed by 0.02 eV on average (0.8% of the first layer's HSE06 gap). In 73 cases drawn at random, a wider search from another seed found a passivated form over 0.1 eV lower in r²SCAN for 21, by up to 3.44 eV (74% of its binding energy). In 69 cases, VASP's r²SCAN binding energy on the same structures differed by 0.03 eV on average (0.5%).", "notes": ["In each charge the search preferred forms in which each group stays whole. One with other bonds can be lower.", "In HSE06's charge 0 the named bond is still whole, and another has broken.", "At a level outside the gap of Ge, one of the two charges would in time give its carrier to those bands. It stays at the defect here, since this thin cell's gap is wider or its own atoms hold it.", "Bare: In HSE06's charge +1 the defect's rebonding has left Ge3 short of a bond, about 4 Å away and 0.8 Å into the Ge from interface 2, Ge(001) under nitrided GeO₂. In charge +1 an unpaired electron is centred there. A carrier on such an atom counts as staying at the defect, but the place given and the model of the images don't follow it there. ", "With the passivant: In r²SCAN charge +1 lies 0.33 eV lower, by its relaxation alone, once the defect has moved to a site nearby, which isn't counted here.", "With the passivant: In HSE06's charge +2 the defect's rebonding has left Ge3 short of a bond, about 4 Å away and 1.1 Å into the Ge from interface 2, Ge(001) under nitrided GeO₂. A carrier on such an atom counts as staying at the defect, but the place given and the model of the images don't follow it there. "], "conventions": "Edges, levels and orbitals count from each functional's own valence edge of Ge, where that layer comes nearest to the bare defect. A built-in field makes that edge vary with depth, which moves any energy that changes the charge. A binding energy is what it takes to remove the passivant, and a reaction energy is negative where passivation gives energy off. An energy at an edge or at mid-gap has the Fermi level there in Ge, and each defect in its lowest held charge. Atoms keep their numbers in the clean stack, added ones follow those, and z runs across the layers. Each near atom is at its periodic image nearest the defect, so a bond may cross the cell's edge. An IAO charge is an atom's charge in our DFT code's intrinsic atomic orbitals.", "band_edges_eV": {"HSE06": {"Ge": {"valence": 0.0, "conduction": 0.67}, "amorphous GeO₂": {"valence": -3.35, "conduction": 1.84}}, "HISS": {"Ge": {"valence": 0.0, "conduction": 0.93}, "amorphous GeO₂": {"valence": -3.85, "conduction": 2.43}}, "TASK": {"Ge": {"valence": 0.0, "conduction": 0.73}, "amorphous GeO₂": {"valence": -2.94, "conduction": 2.29}}, "r²SCAN": {"Ge": {"valence": 0.0, "conduction": 0.26}, "amorphous GeO₂": {"valence": -2.65, "conduction": 1.29}}, "G₀W₀ from HSE06, in the bulk crystal, on HSE06's scale, with no like correction to the defect's levels": {"known_error": "G₀W₀'s edges aren't shown to be better than the hybrids'.", "Ge": {"valence": -0.51, "conduction": 0.27}}}, "binding_energy_eV": {"against a free NH radical": {"with both in charge +2": {"HSE06": 3.76, "HISS": 3.67, "r²SCAN": 3.96}, "with both in charge +1": {"HSE06": 3.7, "HISS": 3.66, "r²SCAN": 3.87}, "with both in charge 0": {"HSE06": 3.47, "HISS": 3.52, "r²SCAN": 3.59}, "at the valence edge": {"HSE06": 3.47, "HISS": 3.52, "r²SCAN": 3.59}, "at mid-gap": {"HSE06": 3.47, "HISS": 3.52, "r²SCAN": 3.59}, "at the conduction edge": {"HSE06": 3.47, "HISS": 3.52, "r²SCAN": 3.59}}}, "reaction_energy_at_mid-gap_eV": {"exchanging atoms with N₂ molecules and H₂ molecules": {"HSE06": 0.0, "r²SCAN": -0.13}, "from NH₃, giving off H₂": {"HSE06": 1.11, "HISS": 1.01, "r²SCAN": 0.86}}, "effect on the gap of Ge": {"bare, it is neutral across the gap; with the passivant, it is neutral across the gap": ["HSE06", "HISS", "TASK", "r²SCAN"]}, "lowest_held_charges_as_the_Fermi_level_rises_through_that_gap": {"bare": {"HSE06": ["0"], "HISS": ["0"], "TASK": ["0"], "r²SCAN": ["0"]}, "passivated": {"HSE06": ["0"], "HISS": ["0"], "TASK": ["0"], "r²SCAN": ["0"]}}, "charge_transition_levels_eV": {"bare": {"+2/+1, which are never the lowest together in HSE06": {"HSE06": 0.11, "HISS": 0.2, "TASK": -0.14, "r²SCAN": -0.11}, "+2/0": {"HSE06": -0.58, "HISS": -0.53, "TASK": -0.94, "r²SCAN": -0.72}, "+1/0, which are never the lowest together in HSE06": {"HSE06": -1.27, "HISS": -1.26, "TASK": -1.75, "r²SCAN": -1.34}}, "passivated": {"+2/+1, which are never the lowest together in HSE06": {"TASK": 0.01, "r²SCAN": -0.01}, "+2/0": {"r²SCAN": -0.54}, "+1/0, which are never the lowest together in HSE06": {"HSE06": -1.04, "HISS": -1.13, "TASK": -1.34, "r²SCAN": -1.06}}}, "agreement_of_the_functionals": {"spread_of_the_binding_energy_at_mid-gap": "0.12 eV, or 3% of HSE06's binding energy", "all_give_the_reaction_with_the_elements_one_sign": true}, "bare_at_mid-gap_in_HSE06": [{"charge": "0", "net_spin_moment_mu_B": 0, "atoms": [{"atom": "Ge5", "bonds_angstrom": {"N106": 1.846, "Ge13": 2.414, "Ge14": 2.431, "Ge6": 2.476}, "bond_angles_degrees": [96.0, 101.2, 109.3, 111.1, 115.1, 121.6], "iao_charge": 0.37, "iao_charge_in_the_clean_stack": 0.37}, {"atom": "Ge6", "bonds_angstrom": {"O174": 1.812, "Ge9": 2.429, "Ge16": 2.474, "Ge5": 2.476}, "bond_angles_degrees": [95.6, 102.6, 109.6, 110.5, 110.6, 126.0], "iao_charge": 0.47, "iao_charge_in_the_clean_stack": 0.47}], "distances_across_the_defect_angstrom": {"Ge5–Ge6": 2.48}, "largest_move_of_a_host_atom_angstrom": {"within 5 Å": 0.01, "beyond": 0.0}, "included_correction_for_periodic_images_eV": 0.0}], "passivated_in_HSE06": [{"charge": "+2", "net_spin_moment_mu_B": 0, "atoms": [{"atom": "N194", "bonds_angstrom": {"H195": 1.026, "Ge6": 1.904, "Ge16": 2.023, "Ge5": 2.06}, "bond_angles_degrees": [95.1, 98.8, 103.1, 110.8, 117.1, 125.1], "iao_charge": -0.78}, {"atom": "H195", "bonds_angstrom": {"N194": 1.026}, "iao_charge": 0.3}, {"atom": "Ge5", "bonds_angstrom": {"N106": 1.831, "N194": 2.06, "Ge13": 2.413, "Ge14": 2.47}, "bond_angles_degrees": [95.1, 96.4, 114.1, 114.2, 116.6, 117.8], "iao_charge": 0.69, "iao_charge_in_the_clean_stack": 0.37}, {"atom": "Ge6", "bonds_angstrom": {"O174": 1.77, "O149": 1.794, "N194": 1.904, "Ge9": 2.456}, "bond_angles_degrees": [99.7, 101.7, 104.8, 110.0, 117.3, 119.6], "iao_charge": 1.14, "iao_charge_in_the_clean_stack": 0.47}, {"atom": "Ge3", "bonds_angstrom": {"O193": 1.727, "Ge12": 2.418, "Ge11": 2.475}, "bond_angles_degrees": [102.5, 118.3, 129.9], "iao_charge": 0.76, "iao_charge_in_the_clean_stack": 0.91}, {"atom": "O149", "bonds_angstrom": {"Ge133": 1.782, "Ge6": 1.794}, "bond_angles_degrees": [126.1], "iao_charge": -0.83, "iao_charge_in_the_clean_stack": -0.84}, {"atom": "Ge16", "bonds_angstrom": {"N194": 2.023, "Ge21": 2.395, "Ge7": 2.454, "Ge24": 2.563}, "bond_angles_degrees": [91.8, 95.3, 112.1, 113.4, 114.5, 127.4], "iao_charge_in_the_clean_stack": -0.09}], "distances_across_the_defect_angstrom": {"Ge5–Ge6": 3.38}, "new_bonds_angstrom": {"Ge5–N194": 2.06, "Ge6–O149": 1.79, "Ge6–N194": 1.9, "Ge16–N194": 2.02, "N194–H195": 1.03}, "broken_bonds_angstrom": {"Ge3–O149": 3.1, "Ge5–Ge6": 3.38, "Ge6–Ge16": 3.23}, "largest_move_of_a_host_atom_angstrom": {"within 5 Å": 1.13, "beyond": 0.4}, "included_correction_for_periodic_images_eV": 0.25}, {"charge": "+1", "net_spin_moment_mu_B": 1, "atoms": [{"atom": "N194", "bonds_angstrom": {"H195": 1.027, "Ge6": 1.971, "Ge16": 2.024, "Ge5": 2.048}, "bond_angles_degrees": [95.4, 99.5, 102.2, 113.3, 116.3, 123.3], "iao_charge": -0.76}, {"atom": "H195", "bonds_angstrom": {"N194": 1.027}, "iao_charge": 0.29}, {"atom": "Ge5", "bonds_angstrom": {"N106": 1.839, "N194": 2.048, "Ge13": 2.422, "Ge14": 2.478}, "bond_angles_degrees": [97.3, 97.9, 113.7, 114.1, 115.7, 116.0], "iao_charge": 0.69, "iao_charge_in_the_clean_stack": 0.37}, {"atom": "Ge6", "bonds_angstrom": {"O174": 1.795, "N194": 1.971, "Ge9": 2.499}, "bond_angles_degrees": [96.7, 101.2, 112.5], "iao_charge": 0.75, "iao_charge_in_the_clean_stack": 0.47}, {"atom": "Ge16", "bonds_angstrom": {"N194": 2.024, "Ge21": 2.395, "Ge7": 2.447, "Ge24": 2.596}, "bond_angles_degrees": [92.9, 96.9, 110.9, 111.9, 112.1, 129.9], "iao_charge": 0.23, "iao_charge_in_the_clean_stack": -0.09}], "distances_across_the_defect_angstrom": {"Ge5–Ge6": 3.41}, "new_bonds_angstrom": {"Ge5–N194": 2.05, "Ge6–N194": 1.97, "Ge16–N194": 2.02, "N194–H195": 1.03}, "broken_bonds_angstrom": {"Ge5–Ge6": 3.41, "Ge6–Ge16": 3.34}, "largest_move_of_a_host_atom_angstrom": {"within 5 Å": 1.2, "beyond": 0.3}, "hirshfeld_spins": {"Ge6": 0.4, "O174": 0.08}, "hyperfine_couplings_MHz": [{"atom": "Ge6", "isotope": "Ge-73", "isotropic": -345.4, "principal_values": [-386.4, -326.5, -323.4]}, {"atom": "O149", "isotope": "O-17", "isotropic": -63.5, "principal_values": [-76.4, -57.1, -56.9]}, {"atom": "Ge9", "isotope": "Ge-73", "isotropic": -36.8, "principal_values": [-58.5, -26.1, -25.6]}, {"atom": "O174", "isotope": "O-17", "isotropic": -27.1, "principal_values": [-56.5, -12.7, -12.0]}], "localised_orbitals": [{"eV": -0.72, "spin": "up", "filling": 1.0, "share_on_the_near_atoms": 0.57, "largest_shares": {"Ge9": 0.13, "O174": 0.05, "O149": 0.04}}, {"eV": 0.56, "spin": "down", "filling": 0.0, "share_on_the_near_atoms": 0.68, "largest_shares": {"Ge6": 0.29, "Ge9": 0.16, "O174": 0.06, "O149": 0.05}}], "included_correction_for_periodic_images_eV": 0.07}, {"charge": "0", "net_spin_moment_mu_B": 0, "atoms": [{"atom": "N194", "bonds_angstrom": {"H195": 1.022, "Ge6": 1.796, "Ge16": 1.825}, "bond_angles_degrees": [110.3, 110.6, 124.3], "iao_charge": -0.91}, {"atom": "H195", "bonds_angstrom": {"N194": 1.022}, "iao_charge": 0.3}, {"atom": "Ge5", "bonds_angstrom": {"N106": 1.847, "Ge13": 2.425, "Ge14": 2.433, "Ge6": 2.453}, "bond_angles_degrees": [93.7, 96.3, 111.8, 113.9, 117.4, 121.2], "iao_charge": 0.36, "iao_charge_in_the_clean_stack": 0.37}, {"atom": "Ge6", "bonds_angstrom": {"N194": 1.796, "O174": 1.804, "Ge9": 2.41, "Ge5": 2.453}, "bond_angles_degrees": [97.7, 106.8, 110.5, 112.5, 112.7, 115.6], "iao_charge": 0.77, "iao_charge_in_the_clean_stack": 0.47}, {"atom": "Ge16", "bonds_angstrom": {"N194": 1.825, "Ge7": 2.434, "Ge21": 2.436, "Ge24": 2.479}, "bond_angles_degrees": [90.8, 106.1, 107.4, 112.4, 116.2, 122.8], "iao_charge": 0.3, "iao_charge_in_the_clean_stack": -0.09}], "distances_across_the_defect_angstrom": {"Ge5–Ge6": 2.45}, "new_bonds_angstrom": {"Ge6–N194": 1.8, "Ge16–N194": 1.82, "N194–H195": 1.02}, "broken_bonds_angstrom": {"Ge6–Ge16": 3.2}, "largest_move_of_a_host_atom_angstrom": {"within 5 Å": 0.57}, "included_correction_for_periodic_images_eV": 0.0, "near_atoms_angstrom": {"Ge6": [0.46, -0.67, -0.09], "N194": [0.12, 1.09, 0.05], "H195": [0.96, 1.63, -0.16], "O174": [0.75, -1.01, -1.83], "Ge16": [-0.8, 1.85, 1.43], "Ge5": [-1.55, -2.04, 0.2], "Ge9": [2.34, -1.28, 1.3], "Ge134": [-0.74, -1.26, -2.73], "N106": [-1.88, -2.15, -1.62], "O149": [2.37, 2.4, -0.73], "Ge21": [-2.03, 0.33, 2.88], "O138": [0.71, 1.92, -3.05], "Ge7": [-2.43, 2.77, -0.13], "Ge112": [-1.03, 2.01, -2.93], "O184": [-1.49, 3.05, -1.59], "Ge13": [-3.41, -1.06, 1.39], "Ge22": [0.9, -2.51, 2.88], "Ge14": [-0.47, -3.87, 1.39], "Ge133": [2.01, 2.84, -2.39], "Ge24": [0.8, 3.27, 2.69], "Ge3": [3.69, 3.24, 0.15], "Ge119": [-3.34, -2.98, -2.24], "O166": [-3.8, -3.82, -0.78]}}], "hydrogen's_vibrations_in_r²SCAN": {"charge": "0", "stretches_with_only_that_bond's_atoms_moving_per_cm": [{"bond": "N194–H195", "length_angstrom": 1.024, "with_H": {"harmonic": 3271, "anharmonic_fundamental": 3021}, "with_D": {"harmonic": 2390, "anharmonic_fundamental": 2258}}]}, "higher_forms_with_the_passivant": {"charge +2": {"r²SCAN": [{"eV_higher": 0.36, "net_spin_moment_mu_B": 0, "new_bonds_angstrom": {"Ge5–O166": 2.08, "Ge6–O149": 2.01, "Ge6–N194": 1.8, "Ge16–N194": 1.87, "N194–H195": 1.02}, "broken_bonds_angstrom": {"Ge5–Ge6": 4.44, "Ge6–Ge16": 3.3}}, {"net_spin_moment_mu_B": 0, "new_bonds_angstrom": {"Ge5–O166": 2.03, "Ge6–O149": 1.8, "Ge6–N194": 1.83, "Ge16–N194": 1.87, "N194–H195": 1.02}, "broken_bonds_angstrom": {"Ge3–O149": 2.93, "Ge5–Ge6": 4.25, "Ge6–Ge16": 3.21}}, {"eV_higher": 0.61, "net_spin_moment_mu_B": 0, "new_bonds_angstrom": {"Ge5–N194": 2.07, "Ge6–O138": 2.02, "Ge6–N194": 1.94, "Ge16–N194": 2.06, "N194–H195": 1.03}, "broken_bonds_angstrom": {"Ge5–Ge6": 3.46, "Ge6–Ge16": 3.34}}]}, "charge +1": {"r²SCAN": [{"net_spin_moment_mu_B": 1, "new_bonds_angstrom": {"Ge5–N194": 2.03, "Ge6–N194": 2.0, "Ge16–N194": 2.02, "N194–H195": 1.03}, "broken_bonds_angstrom": {"Ge5–Ge6": 3.5, "Ge6–Ge16": 3.36}}]}, "charge 0": {"r²SCAN": [{"eV_higher": 1.0, "net_spin_moment_mu_B": 0, "new_bonds_angstrom": {"Ge5–N194": 2.01, "Ge6–N194": 2.08, "Ge16–N194": 2.0, "N194–H195": 1.03}, "broken_bonds_angstrom": {"Ge5–Ge6": 3.54, "Ge6–Ge16": 3.41}}, {"eV_higher": 1.12, "net_spin_moment_mu_B": 0, "new_bonds_angstrom": {"Ge5–N194": 1.84, "Ge6–N194": 1.83, "N194–H195": 1.02}, "broken_bonds_angstrom": {"Ge5–Ge6": 3.43}}, {"eV_higher": 1.19, "net_spin_moment_mu_B": 0, "new_bonds_angstrom": {"Ge5–N194": 2.0, "Ge6–N194": 2.1, "Ge16–N194": 1.99, "N194–H195": 1.02}, "broken_bonds_angstrom": {"Ge5–Ge6": 3.54, "Ge6–Ge16": 3.38}}, {"eV_higher": 1.24, "net_spin_moment_mu_B": 0, "new_bonds_angstrom": {"Ge5–N194": 1.81, "Ge6–N194": 1.82, "N194–H195": 1.01}, "broken_bonds_angstrom": {"Ge5–Ge6": 3.49}}]}}, "run_times": ["r²SCAN relaxation in our DFT code, 15 runs (193 atoms): 110 to 1,878 s each on 16 vCPUs (AMD EPYC, AMD EPYC 9755, Intel Xeon, Intel Xeon 6975P-C).", "search of the defect's forms with the learned potential PET-MAD, 4 runs (193 to 195 atoms): 196 to 369 s each on 16 vCPUs (AMD EPYC).", "r²SCAN single point with a search for lower states in our DFT code, 5 runs (193 atoms): 179 to 616 s each on 16 vCPUs (AMD EPYC, Intel Xeon, Intel Xeon 6975P-C).", "r²SCAN rough single points on the proposed forms in our DFT code, 8 runs (193 to 195 atoms): 77 to 235 s each on 16 vCPUs (AMD EPYC, Intel Xeon, Intel Xeon 6975P-C).", "relaxations with a learned potential, and not DFT, 12 runs (193 to 195 atoms): 6 to 15 s each on one shared H100.", "HSE06 relaxation in our DFT code, 5 runs (193 atoms): 240 to 1,762 s each on 32 vCPUs (AMD EPYC, AMD EPYC 9755, Intel Xeon).", "HSE06 single point with a search for lower states in our DFT code, 4 runs (193 to 195 atoms): 42 to 67 s each on one H100.", "HSE06 single point with a search for lower states in our DFT code, 3 runs (193 atoms): 692 to 5,745 s each on 32 vCPUs (AMD EPYC, Intel Xeon).", "HISS single point with a search for lower states in our DFT code, 3 runs (193 atoms): 917 to 1,705 s each on 32 vCPUs (AMD EPYC, Intel Xeon).", "HISS single point with a search for lower states in our DFT code, 4 runs (193 to 195 atoms): 55 to 98 s each on one H100.", "TASK single point with a search for lower states in our DFT code, 4 runs (193 atoms): 161 to 429 s each on 16 vCPUs (AMD EPYC, Intel Xeon).", "r²SCAN relaxation in our DFT code, 23 runs (193 to 195 atoms): 12 to 25 s each on one H100.", "r²SCAN single point with a search for lower states in our DFT code, 3 runs (195 atoms): 14 to 19 s each on one H100.", "HSE06 relaxation in our DFT code, 3 runs (195 atoms): 17 to 33 s each on one H100.", "TASK single point with a search for lower states in our DFT code, 3 runs (195 atoms): 13 to 21 s each on one H100.", "r²SCAN displacements of hydrogen in our DFT code (195 atoms): 532 s on 16 vCPUs (Intel Xeon 6975P-C)."]}